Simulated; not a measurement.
{"formula": "CsFe(CN)3", "space_group": "Fm-3m", "property": "refractive index and optical absorption", "method": {"name": "r²SCAN by independent particles, moved to HSE06's gap, without excitons, local fields, phonons or spin–orbit coupling", "program": "dft"}, "notes": ["The onsets share the error of HSE06's gap. In our tests on eight compounds of Cr, Fe, Co or Ni without moments, HSE06's gap was always wider than the measured one, by 0.5 to 2.3 eV, about as much as it lay above plain r²SCAN's.", "The remaining notes are on the crystal's structure and ground state.", "The gap in r²SCAN is typically 20 to 30% too narrow, by our tests."], "caution": "Some of these results are doubtful; see the notes after them.", "values": {"refractive_index_at_long_wavelengths": 1.86, "electronic_permittivity": 3.45, "refractive_index_at_589_nm": 1.89, "abbe_number": 40, "onset_of_direct_absorption_at_1_per_μm_eV": 5.51, "onset_above_band_gap_eV": 0.42, "onset_of_direct_absorption_at_10_per_μm_eV": 6.36, "direct_absorption_at_589_nm_per_μm": 0, "efficiency_of_an_ideal_solar_cell_0.5_μm_thick_by_direct_absorption_percent": 0.0}, "structure": {"cell": {"a": 9.977}, "sites": [["Cs", "8c", 0.25, 0.25, 0.25], ["Fe", "4a", 0, 0, 0], ["Fe", "4b", 0.5, 0.5, 0.5], ["C", "24e", 0.1897, 0, 0], ["N", "24e", 0.3069, 0, 0]], "relaxed_in": "r²SCAN", "starting_structure": "a calculated one from the Open Quantum Materials Database"}, "ground_state": {"method": "r²SCAN", "program": "dft", "energy_above_hull_meV_per_atom": 0, "magnetic_order": "none"}, "notes_on_the_results": {"notes": ["The shift to HSE06's gap, of 2.28 eV, is probably set by d or f levels. It would then be false for the other transitions, and this spectrum far from the real one.", "Every transition is moved up by 2.28 eV, which makes the least direct gap 5.10 eV, as in HSE06. That is also its band gap.", "The transition across r²SCAN's least direct gap, at Γ, is forbidden or nearly so: its Kane energy 2|p|²/m is under 0.01 eV. The first transition at that point whose mean Kane energy is 1 eV or more lies 1.29 eV higher.", "Direct absorption that is under 1 per μm, but can still matter in a thick piece, begins at the least direct gap of 5.10 eV.", "Up to 12 eV, the mean ε₂, smoothed by 0.1 eV, has peaks of 0.13 at 5.7 eV, 5.5 at 7.2 eV, 4.0 at 8.6 eV and 5.4 at 10.5 eV.", "If this gap lies between the filled and the empty d levels of Fe, HSE06 may overstate it, since in pyrite it sets such levels over 1 eV farther apart than GW does (Zhang and Jiang, 2021, Front. Chem. 9, 747972). The onsets would then be too high, and the index too low."], "on_the_method": {"known_error": "In our test on pyrite, in which so large a shift was set by d levels, this method put the edge of absorption over 1 eV too high."}}, "run_times": {"this_property": ["HSE06 single point (16 atoms, 4×4×4 k-mesh): 8 s on 16 vCPUs (AMD EPYC).", "r²SCAN single point with independent-particle optics (16 atoms, 4×4×4 k-mesh, 114 bands, k·p interpolation between the k-points): 53 s on 4 vCPUs (Intel Xeon).", "r²SCAN single point with independent-particle optics (16 atoms, 4×4×4 k-mesh, 1 k-point for the optics, 37 empty bands): 16 s on 4 vCPUs (Intel Xeon).", "Together these used 6.7 vCPU-minutes."]}}